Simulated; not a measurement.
{"formula": "Sc3NS2", "space_group": "Immm", "property": "band gap", "method": {"name": "HSE06, without phonons or spin–orbit coupling", "program": "dft", "known_error": "In our tests HSE06 closed several narrow gaps, of up to 0.3 eV, and an optical one of 0.75 eV. A zero can also be false where the real crystal has a lower symmetry."}, "notes": ["The calculation keeps the crystal's symmetry, so it could miss a gap that needs orbitals or charges to order, or atoms to pair."], "values": {"band_gap_eV": 0.0}, "structure": {"cell": {"a": 3.422, "b": 5.01, "c": 10.883}, "sites": [["Sc", "2a", 0, 0, 0], ["Sc", "4i", 0, 0, 0.3654], ["N", "2d", 0.5, 0, 0.5], ["S", "4j", 0.5, 0, 0.1743]], "relaxed_in": "r²SCAN", "starting_structure": "a calculated one from the Alexandria database"}, "ground_state": {"method": "r²SCAN", "program": "dft", "energy_above_hull_meV_per_atom": 105, "band_gap_eV": 0.0, "magnetic_order": "none"}, "run_times": {"this_property": ["HSE06 single point with band energies (6 atoms, 243 k-points, bands at 11 k-points): 24 s on 16 vCPUs (Intel Xeon)."]}}